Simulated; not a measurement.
{"formula": "CsRb2PbBr5", "space_group": "Immm", "property": "refractive index and optical absorption", "method": {"name": "r²SCAN with spin–orbit coupling, by independent particles, with the shift that would give HSE06's gap without the coupling, and without excitons, local fields or phonons", "program": "dft", "known_error": "In our tests it missed 15 measured gaps of compounds of Tl, Pb or Bi by 0.4 eV on average, mostly too low, and eight refractive indices were 4% too high."}, "notes": ["Each transition is smeared by 0.1 eV, which limits how well an onset is placed.", "In our tests on five halides of Tl or Pb, HSE06's gap with the coupling was 0.4 to 1.0 eV narrower than the measured one.", "The remaining notes are on the crystal's structure and ground state.", "Without spin–orbit coupling, the gap in r²SCAN+rVV10 of a halide of Tl or Pb is typically about 10% too narrow.", "With spin–orbit coupling a gap in r²SCAN+rVV10 is usually too narrow, so it needn't be nearer the real one than the gap without."], "structure": {"cell": {"a": 5.715, "b": 8.024, "c": 16.556}, "sites": [["Cs", "2a", 0, 0, 0], ["Rb", "4j", 0.5, 0, 0.2968], ["Pb", "2c", 0.5, 0.5, 0], ["Br", "2d", 0.5, 0, 0.5], ["Br", "8l", 0, 0.254, 0.3671]], "relaxed_in": "r²SCAN+rVV10", "starting_structure": "a calculated one from the Alexandria database"}, "values": {"refractive_index_at_long_wavelengths": 1.83, "electronic_permittivity": 3.35, "refractive_index_at_589_nm": 1.94, "refractive_index_at_589_nm_by_polarisation": {"along a": 2.1, "along b": 1.85, "along c": 1.87}, "birefringence_at_long_wavelengths": 0.125, "birefringence_at_589_nm": 0.248, "abbe_number": 5.7, "onset_of_direct_absorption_at_1_per_μm_eV": 2.84, "onset_above_band_gap_eV": 0.08, "onset_of_direct_absorption_at_10_per_μm_eV": 2.84, "direct_absorption_at_589_nm_per_μm": 0, "efficiency_of_an_ideal_solar_cell_0.5_μm_thick_by_direct_absorption_percent": 6.1}, "ground_state": {"method": "r²SCAN+rVV10", "program": "dft", "energy_above_hull_meV_per_atom": 55, "magnetic_order": "none"}, "notes_on_the_results": {"notes": ["Every transition is moved up by 0.33 eV, which without the coupling would make the least direct gap 3.47 eV, as in HSE06. The coupling narrows r²SCAN's least direct gap by 0.64 eV, to 2.50 eV, which the shift makes 2.84 eV. It narrows r²SCAN's band gap by 0.63 eV, and the same change turns the 3.39 eV in HSE06 into 2.75 eV.", "All polarisations reach 1 per μm together, at 2.84 eV.", "Up to 10 eV, the mean ε₂, smoothed by 0.1 eV, has 5 peaks, of which the lowest in energy and the most prominent are 2.2 at 3.0 eV, 3.2 at 4.8 eV, 2.9 at 6.2 eV and 2.9 at 9.0 eV.", "Sunlight (AM1.5G) offers 3.5 mA/cm² above the band gap of 2.75 eV, of which a film 500 nm thick on a mirror, with no reflection at its front, absorbs 2.7 by direct transitions. With only the radiative loss of a perfect absorber with that gap, a film's efficiency would be 6.1%.", "Without the coupling, by the same functional and shift, absorption would reach 1 per μm at 3.47 eV, which is 0.08 eV above its band gap of 3.39 eV; the spread between polarisations would be 0.89 eV; the index at 589 nm would be 1.87; the Abbe number would be 14.0; a film's efficiency would be 1.3%."]}, "run_times": {"this_property": ["r²SCAN single point, 2 runs (9 atoms): 11 s (24 k-points) and 21 s (120 k-points) on 4 vCPUs (Intel Xeon).", "r²SCAN single point with band energies, 3 runs (9 atoms, 24 k-points): from 14 s (bands at 11 k-points) to 20 s (bands at 60 k-points) on 4 vCPUs (Intel Xeon), summing to 49 s.", "HSE06 single point with band energies (9 atoms, 16 k-points, bands at 2 k-points): 6 s on 16 vCPUs (AMD EPYC).", "r²SCAN+SOC single point with band energies (9 atoms, 24 k-points, with a search for the band edges over many further k-points): 14 s on 16 vCPUs (Intel Xeon).", "r²SCAN+SOC single point with independent-particle optics (9 atoms, 72 k-points, 1,944-point k-mesh for the optics, 204 bands): 12 min on 16 vCPUs (Intel Xeon).", "r²SCAN single point with independent-particle optics (9 atoms, 72 k-points, 1,944-point k-mesh for the optics, 102 bands): 52 s on 16 vCPUs (Intel Xeon).", "r²SCAN single point with independent-particle optics (9 atoms, 48 k-points, 102 bands, k·p interpolation between the k-points): 86 s on 4 vCPUs (Intel Xeon).", "Together these used 3.6 vCPU-hours."]}}